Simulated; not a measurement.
{"formula": "Nb2WMo6", "space_group": "C2/m", "property": "optical response and colour of a metal", "method": {"name": "r²SCAN", "program": "dft", "known_error": "In our tests on 21 metals, its reflectance near 633 nm missed the measured one by 4 percentage points in the median, but by 19 to 28 in copper, TiN and AuAl₂, and in an earlier test by 38 in VN."}, "notes": ["The spectrum is that of independent particles, without local fields or spin–orbit coupling. The free electrons' damping isn't calculated, but taken as 0.1 eV. The transitions between bands are smeared by 0.1 eV, and their lifetimes, which would smooth peaks and dips, are left out.", "A reflectance is a flat surface's at normal incidence, and the colour is that of its mirror reflection in daylight. They and ε are means over polarisations. The film is free-standing and has that mean ε, and the sunlight is AM1.5G. The sphere is far smaller than the wavelength, and a value for a range is a mean over photon energy.", "The lowest plasmon is taken as the first energy at which ε₁ rises through zero with an ε₂ under 2, or under 5 if that zero is sharp. The strongest peak of energy loss can lie far higher. Over 8 eV ε₁ often grazes zero, so the plasmon can be many eV wide, and another zero could have counted. Its energy hasn't been tested against measurement."], "values": {"unscreened_plasma_energy_of_free_electrons_eV": 7.39, "least_unscreened_plasma_energy_over_polarisations_eV": 7.3, "polarisation_of_plasmon_and_onset": "none, as they are those of the mean ε", "lowest_plasmon_eV": 11.02, "interband_onset_eV": null, "reflectance_percent": {"450 nm": 60, "550 nm": 59, "633 nm": 61, "650 nm": 61}, "permittivity_at_633_nm": {"ε1": -2.0, "ε2": 29}, "interband_ε2": {"0.5 eV": 36, "0.75 eV": 24, "1 eV": 32, "1.25 eV": 35, "1.5 eV": 34, "2 eV": 28, "3 eV": 21, "5 eV": 22}, "plasmonic_quality_−ε1/ε2_at_633_nm": 0.07, "colour_CIELAB": {"L*": 82, "a*": 1, "b*": -1, "C*": 1}, "sunlight_absorbed_by_an_opaque_piece_percent": 33, "daylight_through_a_10_nm_film_percent": 15, "width_of_hyperbolic_range_eV": 0.0, "absorption_of_a_small_sphere_in_water_um2_per_um3": {"400 to 700 nm": 10, "700 to 1350 nm": 3.8}, "mean_interband_ε2_from_800_to_2500_nm": 31}, "structure": {"cell": {"a": 13.137, "b": 4.493, "c": 5.278, "beta": 111.36}, "sites": [["Nb", "4i", 0.1127, 0, 0.5587], ["W", "2a", 0, 0, 0], ["Mo", "4i", 0.2223, 0, 0.1153], ["Mo", "4i", 0.3338, 0, 0.6702], ["Mo", "4i", 0.4451, 0, 0.2209]], "relaxed_in": "r²SCAN", "starting_structure": "a calculated one from the Alexandria database"}, "ground_state": {"method": "r²SCAN", "program": "dft", "energy_above_hull_meV_per_atom": 19, "magnetic_order": "none"}, "notes_on_the_results": {"notes": ["The free electrons' plasma energy is 7.39 eV (7.4 at 47° from a, 7.4 along b and 7.3 at 26° from c). The mean ε₁ first rises through zero at 2.20 eV, but with an ε₂ of 28 that is too damped to count as a plasmon. The lowest zero that is sharp, or has little loss, is the plasmon at 11.02 eV.", "Up to 8 eV, the mean ε₂ of the transitions between bands has local peaks of 35 at 1.3 eV and 25 at 4.8 eV. It is already over 1 at 0.3 eV, the lowest energy that is looked at, so no onset is given. A clear window, in which it stays under 1 just above the plasmon, is looked for only where the plasmon lies under 5 eV.", "The absorption of a small sphere of it in water has no strong, clear peak between 0.5 and 5 eV, but rises to 21 μm² per μm³ by 5 eV. The sphere's plasmon needs ε₁ near −3.5 and a small ε₂.", "From 2.11 eV to 2.50 eV, ε₁ is negative for one polarisation and positive for another, and that is the widest of several such stretches. But to count as hyperbolic it has to be larger in size than ε₂ in both, and no such range is 0.05 eV wide. Within that stretch it comes nearest at 2.43 eV, where ε is −1.4 + 28i along b and 1.5 + 30i at 52° from c."]}, "run_times": {"this_property": ["r²SCAN single point with independent-particle optics (9 atoms, 420 k-points, 210-point k-mesh for the optics, 153 bands, k·p interpolation between the k-points): 4.2 min on 4 vCPUs (AMD EPYC)."]}}